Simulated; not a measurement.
{"formula": "EuCO3", "space_group": "Pnma", "property": "relaxed structure and formation energy", "method": {"name": "r²SCAN", "program": "dft", "known_error": "On oxides and halides in our tests, it missed measured formation enthalpies by 0.07 eV per atom and volumes by 1% on average. Its competing phases and elements may have used any of our builds. Put on one zero, their energies agreed within 0.13 meV per atom in nine of ten, but about one magnetic run in fifty ended in another state."}, "notes": ["A learned potential took the relaxation's first steps, and DFT finished it. No distortion of lower symmetry was looked for, except any that an order of spins or orbitals brings, so the crystal may be unstable against one.", "The hull is built from a list of measured and predicted phases of these elements, in the same method. Most of those were relaxed by a learned potential and then loosely by DFT, which in a few left the potential's cell as it was.", "A label such as O1 counts that element's sites, in the structure's order.", "r²SCAN can make the volume of a compound of divalent Eu 5% too small.", "Going by its formulas, the lowest mixture of competing phases holds more trivalent Eu than the crystal does. r²SCAN binds that ion too weakly, and so puts the crystal too low against that mixture, by up to about 120 meV per atom.", "r²SCAN can choose the wrong magnetic order, or give one to a crystal that really has none."], "caution": "Some of these results are doubtful; see the notes after them.", "structure": {"cell": {"a": 5.95, "b": 5.102, "c": 8.443}, "sites": [["Eu", "4c", 0.2448, 0.25, 0.0842], ["C", "4c", 0.0863, 0.25, 0.7426], ["O", "4c", 0.0955, 0.25, 0.5903], ["O", "8d", 0.0872, 0.0314, 0.8192]], "relaxed_in": "r²SCAN", "before_relaxation": {"source": "a calculated one from the Materials Project", "space_group": "Pnma", "cell": {"a": 5.944, "b": 5.11, "c": 8.415}, "sites": [["Eu", "4c", 0.2439, 0.25, 0.0839], ["C", "4c", 0.0864, 0.25, 0.7411], ["O", "4c", 0.0972, 0.25, 0.5878], ["O", "8d", 0.0866, 0.0309, 0.8183]]}}, "values": {"formation_energy_eV_per_atom": -2.392, "energy_above_hull_meV_per_atom": 0, "cohesive_energy_eV_per_atom": 6.06, "band_gap_eV": 0.44, "gap_is_direct": true, "least_direct_gap_eV": 0.44, "density_g_per_cm3": 5.49, "volume_Å3_per_atom": 12.82, "magnetic_order": "ferromagnetic", "kind_of_order_is_decided_in_this_method": true, "net_moment_μB_per_formula_unit": 7.0, "dimensions_of_bonding": 3, "is_polar": false, "nearest_neighbours_Å": {"C–O": 1.29, "Eu–O": 2.55}, "neighbours": {"Eu": "9 O at 2.55 to 2.72 Å", "C": "3 O at 1.29 Å", "O1": "1 C at 1.29 Å and 3 Eu (1 at 2.55 and 2 at 2.72 Å)", "O2": "1 C at 1.29 Å and 3 Eu (1 at 2.57, 1 at 2.65 and 1 at 2.67 Å)"}, "shortest_distances_of_other_pairs_Å": {"Eu–C": 3.03}, "lowest_mixture_of_other_formulas": [{"formula": "Eu2O2(CO3)", "space_group": "Cmcm", "share_of_atoms": 0.6, "formation_energy_eV_per_atom": -2.635, "structure_is_by_analogy": true}, {"formula": "Eu2(CO3)3", "space_group": "C2", "share_of_atoms": 0.35, "formation_energy_eV_per_atom": -2.18, "structure_is_by_analogy": true}, {"formula": "C", "share_of_atoms": 0.05}], "energy_above_that_mixture_meV_per_atom": -48}, "notes_on_the_results": {"notes": ["Through its 9 O, Eu shares edges with 6 Eu and 3 C, and corners with 6 Eu and 3 C. Through its 3 O, C shares edges with 3 Eu, and corners with 3 Eu.", "The formation energy is relative to distorted bcc Eu (antiferromagnetic in r²SCAN), graphite and O₂ molecules.", "Learned potentials relaxed some other structures of this formula and put them higher, and DFT didn't calculate them, so one may still be lower. The nearest is in space group P-1, and is estimated to lie about 30 meV per atom higher.", "The relaxed crystal is itself among the listed phases, one from the Materials Project, and the Materials Project or the COD lists a sample in its space group.", "The band gap is direct, at Γ. Both edges of the gap belong to the majority spin. r²SCAN puts europium's filled 4f states too high, so the real gap may be much wider than r²SCAN's."]}, "run_times": {"relaxation_and_ground_state": ["r²SCAN single point, 6 runs (20 atoms, spin-polarised): from 17 s (36 k-points) to 34 s (72 k-points, light settings) on 4 vCPUs (AMD EPYC), summing to 2.5 min.", "r²SCAN single point, 19 runs (spin-polarised): from 8 s (20 atoms, 90 k-points, light settings) to 32 s (20 atoms, 192 k-points) on 16 vCPUs (AMD EPYC), summing to 4.9 min.", "r²SCAN relaxation (20 atoms, 72 k-points, spin-polarised, 6 steps): 21 s on 16 vCPUs (AMD EPYC).", "r²SCAN single point with band energies, 2 runs (20 atoms, 192 k-points, spin-polarised): 22 s (bands at 5 k-points) and 32 s (bands at 110 k-points) on 16 vCPUs (AMD EPYC).", "Together these used 1.8 vCPU-hours."]}}